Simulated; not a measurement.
{"formula": "Y5Ru3Ga2", "space_group": "I2_13", "property": "relaxed structure and formation energy", "method": {"name": "r²SCAN", "program": "dft", "known_error": "On alloys and other crystals with few anions or none in our tests, it missed measured formation enthalpies by 0.05 eV per atom and volumes by 1.5% on average. Its competing phases and elements may have used any of our builds. Put on one zero, their energies agreed within 0.13 meV per atom in nine of ten, but about one magnetic run in fifty ended in another state."}, "notes": ["A learned potential took the relaxation's first steps, and DFT finished it. No distortion of lower symmetry was looked for, except any that an order of spins or orbitals brings, so the crystal may be unstable against one.", "The hull is built from a list of measured and predicted phases of these elements, in the same method. Most of those were relaxed by a learned potential and then loosely by DFT, which in a few left the potential's cell as it was.", "In our tests the cohesive energies of 22 transition metals missed by 0.4 eV per atom on average, and a compound carries its elements' errors in proportion.", "The states at the Fermi level are averaged over about 0.1 eV.", "A label such as Y1 counts that element's sites, in the structure's order.", "The formation energy is relative to hcp Y (ferromagnetic in r²SCAN, unlike the real metal; the moments lower that metal by about 40 meV per Y atom), hcp Ru and α-Ga.", "Our list of phases has no other structure of this formula, so none was compared."], "values": {"formation_energy_eV_per_atom": -0.531, "energy_above_hull_meV_per_atom": 0, "cohesive_energy_eV_per_atom": 5.05, "band_gap_eV": 0.0, "states_at_fermi_level_per_eV_per_atom": 0.57, "unenhanced_sommerfeld_coefficient_mJ_per_K2_per_mol_of_atoms": 1.34, "density_g_per_cm3": 6.7, "volume_Å3_per_atom": 21.99, "magnetic_order": "none", "dimensions_of_bonding": 3, "is_polar": false, "nearest_neighbours_Å": {"Ru–Ga": 2.57, "Y–Ru": 2.74}, "neighbours": {"Y1": "3 Ru at 2.84 Å, 1 Ga at 3.05 Å and 9 Y (3 at 3.42, 3 at 3.55 and 3 at 3.61 Å)", "Y2": "4 Ru (2 at 2.74 and 2 at 3.22 Å, the nearest two 153° apart), 4 Ga (2 at 3.14 and 2 at 3.32 Å) and 4 Y (2 at 3.55 and 2 at 3.61 Å)", "Ru": "2 Ga at 2.57 Å and 6 Y (2 at 2.74, 2 at 2.84 and 2 at 3.22 Å)", "Ga": "3 Ru at 2.57 Å and 7 Y (1 at 3.05, 3 at 3.14 and 3 at 3.32 Å)"}, "lowest_mixture_of_other_formulas": [{"formula": "Y3Ru2Ga2", "space_group": "Pbcm", "share_of_atoms": 0.7, "formation_energy_eV_per_atom": -0.591, "structure_is_from": "Alexandria"}, {"formula": "Y7Ru3", "space_group": "Pnma", "share_of_atoms": 0.2, "formation_energy_eV_per_atom": -0.326, "structure_is_by_analogy": true}, {"formula": "Y3Ru2", "space_group": "I4/mmm", "share_of_atoms": 0.1, "formation_energy_eV_per_atom": -0.331, "structure_is_by_analogy": true}], "energy_above_that_mixture_meV_per_atom": -19}, "structure": {"cell": {"a": 9.581}, "sites": [["Y", "8a", 0.1083, 0.1083, 0.1083], ["Y", "12b", 0.4334, 0, 0.25], ["Ru", "12b", 0.8716, 0, 0.25], ["Ga", "8a", 0.2922, 0.2922, 0.2922]], "relaxed_in": "r²SCAN", "before_relaxation": {"source": "a guess, made by putting other elements into another crystal's structure, and relaxing or resizing it with learned potentials", "space_group": "I2_13", "cell": {"a": 9.575}, "sites": [["Y", "8a", 0.1059, 0.1059, 0.1059], ["Y", "12b", 0.4366, 0, 0.25], ["Ru", "12b", 0.8733, 0, 0.25], ["Ga", "8a", 0.293, 0.293, 0.293]]}}, "notes_on_the_results": {"notes": ["The relaxed crystal is itself among the listed phases, one built by analogy with a form of La₅Ru₃Al₂.", "No lower state came from starting with parallel or opposed spins."]}, "run_times": {"relaxation_and_ground_state": ["The learned potential PET-MAD, first guess at the structure, which DFT may not use (20 atoms): 18 s on 4 vCPUs (AMD EPYC).", "r²SCAN single point, 5 runs (20 atoms): from 15 s (5×5×5 k-mesh, light settings) to 27 s (6×6×6 k-mesh) on 4 vCPUs (AMD EPYC), summing to 1.9 min.", "r²SCAN single point, 8 runs (spin-polarised, light settings): from 12 s (20 atoms, 5×5×5 k-mesh) to 3.9 min (40 atoms, 64 k-points) on 16 vCPUs, summing to 8.3 min.", "r²SCAN relaxation (20 atoms, 5×5×5 k-mesh, 6 steps): 18 s on 16 vCPUs (AMD EPYC).", "r²SCAN single point with band energies (20 atoms, 5×5×5 k-mesh, bands at 35 k-points): 11 s on 16 vCPUs (AMD EPYC).", "Together these used 2.5 vCPU-hours."]}}